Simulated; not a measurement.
{"formula": "BiSnF5", "space_group": "C2/c", "property": "effective masses", "method": {"name": "r²SCAN without spin–orbit coupling or phonons, as the bare bands' conductivity masses, averaged over each edge's carriers at 300 K", "program": "The DFT code and BoltzTraP2 26.3.1", "known_error": "Without spin–orbit coupling, masses in compounds of Tl, Pb, Bi, Po or At can be far off, and in our tests on two lead chalcogenides were about four times the measured ones or more."}, "notes": ["A carrier's mass is the harmonic mean over directions.", "The distance to the next band is the least at one k-point, among the states within 0.1 eV of the edge.", "Spin–orbit coupling on its heavy atoms can change the masses markedly.", "Coordinates of k are in the reciprocal axes of the conventional cell.", "The remaining notes are on the crystal's structure and ground state.", "Without spin–orbit coupling, the gap in r²SCAN of a compound of Pb, Bi or Po can be far wider than the real one, as it is in PbTe and Bi₂Te₃.", "With spin–orbit coupling a gap in r²SCAN is usually too narrow, so it needn't be nearer the real one than the gap without."], "caution": "Some of these results are doubtful; see the notes after them.", "values": {"electron_mass_mₑ": 0.71, "electron_masses_by_direction_mₑ": {"along c": 0.42, "along b": 0.57, "normal to the bc plane": 19}, "electron_density_of_states_mass_mₑ": 1.8, "effective_density_of_conduction_states_at_300_K_per_cm3": 6.1e+19, "conduction_bottom_at": "zone-boundary point k = (1, 0, 0)", "distance_to_the_next_conduction_band_eV": 0.37, "hole_mass_mₑ": 1.3, "hole_masses_by_direction_mₑ": {"at 12° from the normal to the bc plane": 0.61, "along b": 2.5, "at 12° from c": 3.9}, "hole_density_of_states_mass_mₑ": 4.4, "effective_density_of_valence_states_at_300_K_per_cm3": 2.3e+20, "valence_top_at": "near k = (0.27, 0, −0.57)", "distance_to_the_next_valence_band_eV": 0.14}, "structure": {"cell": {"a": 9.002, "b": 7.538, "c": 8.737, "beta": 109.06}, "sites": [["Bi", "4a", 0, 0, 0], ["Sn", "4e", 0, 0.4839, 0.25], ["F", "4e", 0, 0.9211, 0.25], ["F", "8f", 0.0535, 0.2822, 0.108], ["F", "8f", 0.256, 0.07, 0.5847]], "relaxed_in": "r²SCAN", "starting_structure": "a calculated one from the Alexandria database"}, "ground_state": {"method": "r²SCAN", "program": "dft", "energy_above_hull_meV_per_atom": 92, "magnetic_order": "none"}, "notes_on_the_results": {"notes": ["With spin–orbit coupling the conduction bottom is at Γ, so the electrons' masses may differ from these."]}, "run_times": {"this_property": ["r²SCAN single point with band energies, 6 runs (14 atoms, 36 k-points): from 9 s (bands at 55 k-points) to 17 s (bands at 320 k-points) on 16 vCPUs (AMD EPYC), summing to 84 s.", "r²SCAN single point with band energies (14 atoms, 36 k-points, bands at 1 k-point): 12 s on 4 vCPUs (AMD EPYC).", "BoltzTraP2, band interpolation and Boltzmann transport (14 atoms, 4 bands, 810 irreducible k-points): 27 s on 4 vCPUs (AMD EPYC).", "Together these used 25 vCPU-minutes."]}}